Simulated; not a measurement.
{"formula": "NiIr3", "space_group": "I4/mmm", "property": "plasma frequency and Fermi velocity", "method": {"name": "r²SCAN", "program": "The DFT code and BoltzTraP2 26.3.1", "known_error": "In our tests on 28 metals, its plasma frequencies missed the measured ones by 13% in the median and were mostly too high, most of all in the magnets Fe and FeSn, at 1.7 and 2.6 times the measured."}, "notes": ["BoltzTraP2 interpolated the bands from 330 irreducible k-points. The sums over the Fermi surface are at 300 K, without spin–orbit coupling. The plasma frequency is Drude's, unscreened. All electrons are taken to have one mean free path λ, which isn't calculated. Correlations that make electrons heavier are left out.", "These are the figures of the magnetic order that is given, and can change much with that order.", "The remaining notes are on the crystal's structure and ground state.", "r²SCAN can give a metal moments that are too large, or that the real one lacks, and can choose the wrong order."], "structure": {"cell": {"a": 3.769, "c": 7.561}, "sites": [["Ni", "2a", 0, 0, 0], ["Ir", "2b", 0, 0, 0.5], ["Ir", "4d", 0, 0.5, 0.25]], "relaxed_in": "r²SCAN", "starting_structure": "a calculated one from the Materials Project"}, "values": {"plasma_frequency_eV": 6.26, "rms_fermi_velocity_1e5_m_per_s": 4.52, "resistivity_times_mean_free_path_1e-16_ohm_m2": 6.41, "lowest_plasma_frequency_eV": 4.46, "highest_plasma_frequency_eV": 6.99, "resistivity_times_mean_free_path_along_best_axis_1e-16_ohm_m2": 5.38, "resistivity_times_mean_free_path_along_worst_axis_1e-16_ohm_m2": 10.4, "spin_polarisation_of_current_percent": -6}, "ground_state": {"method": "r²SCAN", "program": "dft", "energy_above_hull_meV_per_atom": 18, "magnetic_order": "ferromagnetic"}, "notes_on_the_results": {"notes": ["The plasma frequency is 6.99 eV in the ab plane and 4.46 along c, with a root mean square of 6.26.", "The resistivity times λ is 5.38 × 10⁻¹⁶ Ω m² in the ab plane and 10.4 along c, with a harmonic mean of 6.41.", "The mean plasma frequency is 4.28 eV for the majority spin and 4.56 eV for the minority spin, which add in squares. In these sums the two spins have 0.40 and 0.59 states per eV and atom, with root-mean-square velocities of 4.87 and 4.26 × 10⁵ m/s. With one relaxation time, the current's spin polarisation is 6%, in favour of the minority spin."]}, "run_times": {"this_property": ["r²SCAN single point with band energies, 3 runs (4 atoms, 4,800 k-points, spin-polarised): from 9 s (bands at 330 k-points) to 13 s (bands at 320 k-points) on 16 vCPUs, summing to 33 s.", "BoltzTraP2, band interpolation and Boltzmann transport, 2 runs (4 atoms, 11 bands): 13 s (163 irreducible k-points) and 14 s (330 irreducible k-points) on 4 vCPUs (AMD EPYC).", "Together these used 11 vCPU-minutes."]}}